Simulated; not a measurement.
{"title": "Selective deposition: a molecule's loss from a full layer of HCOOH [formic acid] on amorphous SiO₂ with 4.1 OH per nm², by H₂O [water]", "notation": "A star marks what is bound to the surface. Where an atom or a bond is called the face's, it may be the layer's.", "scope": "Only a few sorts of loss were searched, and “the by-product” is whatever leaves the layer. No other isomer of what leaves was searched.", "series": [{"series": "Selective deposition: a molecule's loss from a layer of HCOOH [formic acid] on each surface, by H₂O [water]", "what_changes": "the surface"}, {"series": "Selective deposition: a molecule's loss from a layer of each inhibitor on amorphous SiO₂ with 4.1 OH per nm², by H₂O [water]", "what_changes": "the inhibitor"}, {"series": "Selective deposition: a molecule's loss from a layer of HCOOH [formic acid] on amorphous SiO₂ with 4.1 OH per nm², by each co-reactant", "what_changes": "the co-reactant"}], "method": {"slab": "The slab was cut from a glass that the learned potential PET-MAD-S 1.6 quenched from the melt, and that r²SCAN+rVV10 relaxed to zero stress. Its lower part is held, and the cut bonds there are capped with H or OH. That potential chose which silanols to condense, and annealed the top, and r²SCAN+rVV10 then chose among several forms. It carries a layer of CHO₂ from HCOOH, held by O–Si bonds, in place of some of the face's OH (HCOOH + OH* → CHO₂* + H₂O), with 6 in the cell, or 4.1 per nm². Learned potentials proposed that packing, and it's full by our own criterion. For each sort of loss up to three molecules were tried, from the half that the potential finds better held (or the nearest pairs, for a disulfide), and the easiest is given. A weaker one may go sooner, and the last ones later. For this record DFT relaxed all but the 34 held atoms of the slab's 113 (Si₂₉C₆H₁₂O₆₆), in a periodic cell of 12.05 by 12.04 Å at 91° (1.45 nm²) that is 27.5 Å high.", "dft": "Plane-wave PAW DFT, with a cutoff of 540 eV (around which the plane waves fade out), the Γ point alone, Gaussian smearing of 0.01 eV and a dipole correction. Each gas is one molecule in a box, at the same cutoff. Structures were converged on r²SCAN+rVV10's own forces, to 0.03 eV/Å unless a doubt says otherwise, by our optimiser, in which a learned potential only chooses the next point. Each energy is then a single point with a search for lower electronic states, magnetic ones included. The values in HSE06-D3(BJ), optB88-vdW, rev-vdW-DF2 and ωB97M-V are such single points on r²SCAN+rVV10's structures, and not those methods' own minima or saddles.", "search_for_poses": "The bound state is the lowest unreacted one that the searches for reactions met, so only places near the reacting sites were tried.", "search_for_reactions": "The sorts of reaction were chosen by rule, from the molecule's groups and the face's sites. Each was searched with the potential PET-MAD (PET-MAD-S 1.6, learned from r²SCAN without spin), with D3(BJ) added, from many docked starts at a few sites of each kind, by climbing from half-made bonds and by driving them. DFT followed the likeliest paths of the likeliest sorts, going by their tops and by how firmly their products are held. A product is its own path's, and a lower one may lie at another site. A saddle has a negative curvature in DFT, and was followed down on both sides. No barrier was searched for between the gas, the bound state and a path's own start. A lower path, or another reaction altogether, may exist.", "warnings": "The optimiser's points go through the program's interface for dynamics, which can warn of a trajectory's energy whenever the search jumps to an unrelated structure. A real change of electronic state at a given structure shows against its single point, and is then listed as a doubt.", "states": "All of these are r²SCAN+rVV10's, unless a key names another method. An atom's number is its place in the cell, and a bonded neighbour is any atom within about 1.3 times the sum of the covalent radii, which at a saddle can be a mere contact. Energies count from the surface before the step, with any arriving gas far away. An imaginary wavenumber is from DFT's curvature along a direction that the optimiser's model gave, so its size is a lower limit. A slab's gap and edges are those of the whole thin slab at its k-points, surface states and underside included, so they aren't the material's own. Where a molecule has no bound empty level, its LUMO is a state of its box. The dipole is the whole cell's, and is positive where its positive end is on top. Lists of vibrations hold the other atoms still, and so can give a smaller imaginary one. Positions are those of the molecule and the atoms that hold it, with the vacuum along +z."}, "known_errors": ["This method's transition states missed our check against measurements: r²SCAN+rVV10 put 18 of 19, mostly of small molecules on silicon and metals, lower against the gas than experiments do, and was off by 0.38 eV on average (76% of their mean size, or 3.7 decades in a rate at 250 °C), and rev-vdW-DF2 by 0.30 eV (59%). A second check judged r²SCAN+rVV10's mean errors by pass marks that we fixed beforehand. Its measurements are mostly of small molecules, and its desorptions mostly of weakly bound ones, near 200 K. The 55 free-energy barriers to desorption from metals were 22% off, mostly too high, which passes, but is no better than guessing one value for all (rev-vdW-DF2 was 30% off, mostly too low, and misses). Without Au and Ag r²SCAN+rVV10's error is 32%, which would miss. The 31 on bare oxides and graphite were 18% off, which passes (rev-vdW-DF2 was 29% off, and misses). The 20 prefactors of desorption were 1.5 decades off, mostly too high, which only just passes, but is no better than guessing one value for all. The 16 free-energy barriers to a first reaction on metals were 26% off, mostly too low, which misses (rev-vdW-DF2 was 26% off, mostly too low, and misses). The 14 free-energy barriers to a layer's decomposition on metals were 51% off, mostly too high, which misses, and is no better than guessing one value for all (rev-vdW-DF2 was 50% off, and misses). The worst was four times too high, in a perfect layer that left its fragments no free site, and 3 more layers gave no value. The 10 chances that a precursor reacts at a collision were 4.2 decades off, too high in 8, which misses, and is no better than guessing one value for all (rev-vdW-DF2 was 4.0 decades off, too high in 8, and misses). About half of those references are our estimates from the dose that saturates a face, whereas the calculation is for its best site. The 12 chances that H₂ or CH₄ reacts at a collision with a metal were 1.6 decades off, too high in 12, which passes (rev-vdW-DF2 was 1.0 decades off, too high in 10, and passes). The 43 full layers' densities were 27% off, which misses. On metals the outcome was right for 42 of 43 molecules that react on heating, and 18 of 27 that leave whole, which misses. Another 5 of its slowest cases hadn't ended. No rate was checked for a precursor of Mo, Ru or Hf, on a native oxide, or for any precursor on a layer.", "Outside the rates, energies are electronic ones, extrapolated to no smearing, with no zero-point, thermal or entropy terms and no spin–orbit coupling. They hold for this slab and coverage, and the slab's size wasn't varied for this case.", "The layer is one small, perfect patch, and its neighbours' rearranging adds noise to every energy. A molecule beside a gap, a step or an earlier loss may go much sooner. One that has made further bonds to the face or to its neighbours, which this layer leaves out, may go much later.", "These are calculated steps on ideal slabs, and no forecast of whether or where a film grows, even where the methods agree. A rule that we built on such steps called 22 of 50 published cases of selective deposition rightly (44%), where always saying “no selectivity” gets 25.", "The SiO₂ slab isn't in its lowest form. The values here count from the slab as it was prepared, unless they say otherwise."], "doubts": ["This is one patch of 1.5 nm² of one glass, whose sites differ from each other and from other patches'. It has strained small rings, and hollows about 5 Å deep.", "Some of these results are doubtful; see the notes after them."], "binding": {"reference": "The binding counts from another form of the surface, 0.04 eV below the prepared one in r²SCAN+rVV10, which was met in this search, so that the surface's own rearrangement isn't taken for binding. “The surface alone” below is that form, whose levels and dipole can differ from the prepared one's.", "value": {"quantity": "adsorption energy, which is negative where it binds. With its sign turned it's the barrier to desorption, if none lies in the way of adsorption"}, "held_by": "1 hydrogen bond between its H and the face's O", "shortest_distances_Å": {"its H to the face's O": 1.99}, "states": {"the surface alone": {"bonded_neighbours_Å": {"O92": "C91 1.20", "O100": "C99 1.20"}, "bader_charges_e": {"O92": -1.2, "O100": -1.2}, "gap_eV": {"r²SCAN+rVV10": 5.14, "HSE06-D3(BJ)": 6.55}, "band_edges_from_the_vacuum_eV": {"r²SCAN+rVV10": {"highest_filled": -7.6, "lowest_empty": -2.46}, "HSE06-D3(BJ)": {"highest_filled": -8.52, "lowest_empty": -1.97}}, "dipole_e_Å": -0.79}, "the free molecule": {"bonded_neighbours_Å": {"O114": "H115 0.96, H116 0.96", "H115": "O114 0.96", "H116": "O114 0.96"}, "bader_charges_e": {"O114": -1.13, "H115": 0.57, "H116": 0.57}, "homo_lumo_gap_eV": {"r²SCAN+rVV10": 7.22, "HSE06-D3(BJ)": 7.97}}, "the bound molecule": {"bonded_neighbours_Å": {"O92": "C91 1.20", "O100": "C99 1.20", "O114": "H115 0.96, H116 0.97", "H115": "O114 0.96", "H116": "O114 0.97"}, "bader_charges_e": {"O92": -1.21, "O100": -1.22, "O114": -1.19, "H115": 0.59, "H116": 0.61, "sum over the atoms from the gas": 0.01}, "gap_eV": {"r²SCAN+rVV10": 4.86, "HSE06-D3(BJ)": 6.31}, "dipole_e_Å": -0.71}}, "vibrations": {"method": "r²SCAN+rVV10, harmonic, with imaginary wavenumbers written as negative", "moving_atoms": "H2O2", "zero_point_energy_less_the_reactants_eV": 0.08, "wavenumbers_per_cm": [3820, 3740, 1666, 1190, 483, 386, 382, 273, 218, 134, 92, 69]}, "positions_Å": "C91 12.36 4.50 16.05; O92 13.41 4.66 15.48; C99 17.94 7.33 15.38; O100 17.37 6.36 14.95; O114 16.41 3.61 14.67; H115 15.49 3.77 14.92; H116 16.78 4.49 14.61"}, "reactions": [{"sort": "the group's replacement by the co-reactant", "equation": "CHO₂* + H₂O → HCOOH + OH*", "reacting_bonds": {"where_the_path's_search_began": "at a Si atom bonded to four O, for the first molecule that was tried", "bonds_to_form": ["H115–O100", "O114–Si72"], "bonds_to_break": ["O114–H115", "O98–Si72"]}, "outcome": "Two saddles were found on the path.", "reference": "Its energies count from another form of the surface, 0.04 eV below the prepared one in r²SCAN+rVV10.", "values": [{"quantity": "barrier, from the bound molecule to the highest saddle"}, {"quantity": "energy of the highest saddle, from the reactants apart", "eV": {"HSE06-D3(BJ)": -0.17, "optB88-vdW": -0.19, "rev-vdW-DF2": -0.18, "ωB97M-V": -0.17}}, {"quantity": "reaction energy with all the products on the surface, from the reactants apart", "eV": {"r²SCAN+rVV10": -0.84, "HSE06-D3(BJ)": -0.77, "optB88-vdW": -0.77, "rev-vdW-DF2": -0.74, "ωB97M-V": -0.77}, "agreement": "The slab's 5 methods with dispersion agree on the sign, and span 0.10 eV, or 12% of r²SCAN+rVV10's value."}, {"quantity": "reaction energy with the by-product in the gas, from the reactants apart", "eV": {"r²SCAN+rVV10": -0.29, "HSE06-D3(BJ)": -0.29, "optB88-vdW": -0.2, "rev-vdW-DF2": -0.3, "ωB97M-V": -0.25}, "agreement": "The slab's 5 methods with dispersion agree on the sign, and span 0.10 eV, or 34% of r²SCAN+rVV10's value."}, {"quantity": "desorption energy of the by-product, which includes the surface's relaxation afterwards, with no barrier searched for"}], "states": [{"state": "the path's start", "is": "a minimum", "energy_eV": -0.47, "lengths_Å": {"H115–O100": 1.44, "O114–Si72": 1.83, "O114–H115": 1.04, "O98–Si72": 1.77}, "other_bonds_since_the_reactants": "Si72–O112 formed"}, {"state": "saddle 1", "is": "a saddle", "energy_eV": -0.37, "lengths_Å": {"H115–O100": 1.2, "O114–Si72": 1.71, "O114–H115": 1.18, "O98–Si72": 1.86}, "angles_deg": {"O114–H115–O100": 158, "H115–O114–Si72": 117, "O98–Si72–O114": 84}, "imaginary_wavenumber_per_cm": 143, "bonded_neighbours_Å": {"Si72": "O60 1.64, O70 1.67, O114 1.71, O110 1.77, O98 1.86", "O98": "C99 1.28, Si72 1.86", "O100": "H115 1.20, C99 1.25", "O114": "H116 0.98, H115 1.18, Si72 1.71", "H115": "O114 1.18, O100 1.20"}, "bader_charges_e": {"Si72": 3.35, "O98": -1.35, "O100": -1.2, "O114": -1.43, "H115": 0.66}, "gap_eV": {"r²SCAN+rVV10": 4.83, "HSE06-D3(BJ)": 6.24}, "dipole_e_Å": -0.82}, {"state": "intermediate 1", "is": "a minimum", "energy_eV": -0.38, "lengths_Å": {"H115–O100": 1.06, "O114–Si72": 1.66, "O114–H115": 1.38, "O98–Si72": 1.95}}, {"state": "saddle 2", "is": "a saddle", "lengths_Å": {"H115–O100": 1.0, "O114–Si72": 1.63, "O114–H115": 1.58, "O98–Si72": 2.36}, "angles_deg": {"O114–H115–O100": 149, "H115–O114–Si72": 121, "O98–Si72–O114": 74}, "imaginary_wavenumber_per_cm": 95, "bonded_neighbours_Å": {"Si72": "O60 1.62, O114 1.63, O70 1.64, O110 1.72", "O98": "C99 1.23", "O100": "H115 1.00, C99 1.30", "O114": "H116 0.98, Si72 1.63", "H115": "O100 1.00"}, "bader_charges_e": {"Si72": 3.34, "O98": -1.25, "O100": -1.2, "O114": -1.47, "H115": 0.66}, "gap_eV": {"r²SCAN+rVV10": 5.21, "HSE06-D3(BJ)": 6.48}, "dipole_e_Å": -0.88}, {"state": "the path's end", "is": "a minimum", "energy_eV": -0.84, "lengths_Å": {"H115–O100": 0.98, "O114–Si72": 1.61, "O114–H115": 1.8, "O98–Si72": 4.52}, "bonded_neighbours_Å": {"Si72": "O114 1.61, O60 1.61, O70 1.63, O110 1.67", "O98": "C99 1.20", "O100": "H115 0.98, C99 1.33", "O114": "H116 0.98, Si72 1.61", "H115": "O100 0.98"}, "bader_charges_e": {"Si72": 3.34, "O98": -1.22, "O100": -1.2, "O114": -1.48, "H115": 0.64}, "gap_eV": {"r²SCAN+rVV10": 4.75, "HSE06-D3(BJ)": 6.11}, "dipole_e_Å": -0.83}, {"state": "the surface after the step", "is": "a minimum", "lengths_Å": {"O114–Si72": 1.59}, "bonded_neighbours_Å": {"Si72": "O114 1.59, O60 1.62, O70 1.64, O110 1.68", "O114": "H116 0.97, Si72 1.59"}, "bader_charges_e": {"Si72": 3.34, "O114": -1.48}, "gap_eV": {"r²SCAN+rVV10": 5.4, "HSE06-D3(BJ)": 6.74}, "band_edges_from_the_vacuum_eV": {"r²SCAN+rVV10": {"highest_filled": -7.73, "lowest_empty": -2.33}, "HSE06-D3(BJ)": {"highest_filled": -8.63, "lowest_empty": -1.89}}, "dipole_e_Å": -0.72}, {"state": "the leaving gas", "is": "a molecule of CH₂O₂", "lengths_Å": {"H115–O100": 0.97}, "bonded_neighbours_Å": {"O98": "C99 1.20", "O100": "H115 0.97, C99 1.34", "H115": "O100 0.97"}, "bader_charges_e": {"O98": -1.21, "O100": -1.15, "H115": 0.59}, "homo_lumo_gap_eV": {"r²SCAN+rVV10": 6.06, "HSE06-D3(BJ)": 7.47}}], "vibrations_at_its_top": {"method": "r²SCAN+rVV10, harmonic, with imaginary wavenumbers written as negative", "moving_atoms": "CH3O5Si", "zero_point_energy_less_the_reactants_eV": 0.13, "wavenumbers_per_cm": [3515, 3107, 3063, 1708, 1467, 1414, 1273, 1125, 1062, 979, 906, 896, 851, 704, 693, 662, 630, 557, 530, 443, 361, 331, 293, 265, 222, 193, 141, 124, 55, -50]}, "positions_Å": {"saddle 2": "O60 8.01 5.95 13.12; O70 9.69 6.73 15.05; Si72 8.42 5.76 14.68; O98 7.34 7.79 15.23; C99 6.17 7.92 15.57; O100 5.26 6.99 15.59; H101 5.77 8.89 15.89; O110 9.28 4.26 14.71; O114 7.13 5.34 15.58; H115 5.77 6.13 15.48; H116 7.18 4.46 16.01", "the surface after the step": "O60 8.04 5.92 13.06; O70 9.68 6.83 14.92; Si72 8.42 5.83 14.63; O110 9.07 4.31 14.91; O114 7.11 6.16 15.49; H116 6.92 5.67 16.31"}}], "notes_on_the_results": {"doubts": ["The layer is crowded, in that its weakest molecule gains 0.6 eV less than a lone one in r²SCAN+rVV10. Any one molecule's loss can relieve that, so a fast loss may only thin the layer."]}, "run_times": ["r²SCAN+rVV10 relaxation, with the learned potential PET-MAD choosing the steps, 6 runs (111 to 116 atoms): 54 to 497 s each on 16 vCPUs (AMD EPYC, Intel Xeon).", "r²SCAN+rVV10 single point, with a search for lower electronic states, 11 runs (111 to 116 atoms): 44 to 253 s each on 16 vCPUs (AMD EPYC, Intel Xeon).", "r²SCAN+rVV10 relaxation of a molecule in the DFT code, with the learned potential PET-MAD choosing the steps, 2 runs (3 to 5 atoms): 14 to 138 s each on 8 vCPUs (AMD EPYC, Intel Xeon).", "r²SCAN+rVV10 single point of a molecule in the DFT code, with a search for lower electronic states, 2 runs (3 to 5 atoms): 15 to 104 s each on 8 vCPUs (AMD EPYC, Intel Xeon).", "search for the step's paths with the learned potential PET-MAD and D3(BJ) (116 atoms): 2,894 s on 32 vCPUs (Intel Xeon).", "r²SCAN+rVV10 search for saddles and their ends in the DFT code, with the learned potential PET-MAD choosing the steps (116 atoms): 2,673 s on 16 vCPUs (Intel Xeon).", "anneals by molecular dynamics, and relaxations with a learned potential, and not DFT (111 atoms): 14 s on one shared H100.", "rev-vdW-DF2 single point of a molecule in the DFT code, with a search for lower electronic states, 2 runs (3 to 5 atoms): 9 to 37 s each on 8 vCPUs (AMD EPYC, Intel Xeon).", "optB88-vdW single point of a molecule in the DFT code, with a search for lower electronic states, 2 runs (3 to 5 atoms): 16 to 35 s each on 8 vCPUs (AMD EPYC, Intel Xeon).", "HSE06-D3(BJ) single point of a molecule in the DFT code, with a search for lower electronic states, 2 runs (3 to 5 atoms): 10 to 40 s each on 8 vCPUs (AMD EPYC, Intel Xeon).", "ωB97M-V single point of a molecule in the DFT code, with a search for lower electronic states, 2 runs (3 to 5 atoms): 44 to 126 s each on 8 vCPUs (AMD EPYC, Intel Xeon).", "rev-vdW-DF2 single point, with a search for lower electronic states (113 atoms): 105 s on 16 vCPUs (Intel Xeon).", "optB88-vdW single point, with a search for lower electronic states (113 atoms): 232 s on 16 vCPUs (Intel Xeon).", "HSE06-D3(BJ) single point, with a search for lower electronic states (113 atoms): 795 s on 16 vCPUs (Intel Xeon).", "ωB97M-V single point, with a search for lower electronic states (113 atoms): 476 s on 16 vCPUs (AMD EPYC).", "rev-vdW-DF2 single points on 5 structures in the DFT code, with a search for lower electronic states (116 atoms): 267 s on 16 vCPUs (Intel Xeon).", "optB88-vdW single points on 5 structures in the DFT code, with a search for lower electronic states (116 atoms): 550 s on 16 vCPUs (Intel Xeon).", "HSE06-D3(BJ) single points on 5 structures in the DFT code, with a search for lower electronic states (116 atoms): 1,188 s on 16 vCPUs (AMD EPYC).", "ωB97M-V single points on 5 structures in the DFT code, with a search for lower electronic states (116 atoms): 4,026 s on 16 vCPUs (AMD EPYC).", "r²SCAN+rVV10 force constants by finite differences in the DFT code, 7 runs (111 to 116 atoms): 188 to 1,342 s each on 16 vCPUs (AMD EPYC, Intel Xeon).", "r²SCAN+rVV10 force constants by finite differences in the DFT code, 2 runs (3 to 5 atoms): 57 to 379 s each on 8 vCPUs (AMD EPYC, Intel Xeon)."]}